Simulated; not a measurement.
{"formula": "Zr2PdCu", "space_group": "P4/mmm", "property": "Bader charges", "method": {"name": "r²SCAN, with Bader's analysis of the density", "program": "our DFT code", "known_error": "In our tests on over 100 crystals, our DFT code's and VASP's mean charges of an element differed by 0.01 e in the median, and by about 0.3 e at most, in perchlorates, where our DFT code's match a calculation with all the electrons."}, "notes": ["A Bader charge is not an oxidation state: in a salt it's usually smaller, and in an alloy it also counts how the atoms share the space.", "Our own script averages the atoms' charges, and gives any maximum of the density on a bond between two like atoms of a non-metal or metalloid to those atoms.", "Electrons between the atoms, as in an electride, count as an atom's unless the density has a maximum there."], "caution": "The crystal's structure or ground state is in some doubt; see the notes after the results.", "structure": {"cell": {"a": 4.597, "c": 3.408}, "sites": [["Zr", "2e", 0, 0.5, 0.5], ["Pd", "1a", 0, 0, 0], ["Cu", "1c", 0.5, 0.5, 0]], "relaxed_in": "r²SCAN", "starting_structure": "a calculated one from the Alexandria database"}, "values": {"mean_charges_e": {"Zr": 1.39, "Pd": -1.68, "Cu": -1.11}, "mean_basin_volumes_Å3": {"Zr": 15.2, "Pd": 23.0, "Cu": 18.6}}, "ground_state": {"method": "r²SCAN", "program": "our DFT code", "energy_above_hull_meV_per_atom": 90, "magnetic_order": "antiferromagnetic", "kind_of_order_is_decided_in_this_method": false}, "notes_on_the_results": {"notes": ["The remaining notes are on the crystal's structure and ground state.", "The magnetic order is undecided, since the lowest states are too close to rank with confidence. DFT often gives a metal weak moments that the real one lacks, so this one's may not be real."]}, "run_times": {"this_property": ["Our DFT code, r²SCAN single point with Bader charges (8 atoms, 1,400 k-points, spin-polarised): 47 s on 16 vCPUs (Intel Xeon)."]}}